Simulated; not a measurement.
{"formula": "TeS2", "space_group": "Pbcn", "property": "electric field gradients and quadrupole couplings", "method": {"name": "r²SCAN+rVV10", "program": "dft", "known_error": "In our tests on 74 crystals, 83 quadrupole couplings of various elements lay typically 10% from the measured ones, and within 25% four times in five, though small ones can be far off."}, "notes": ["The gradients are for atoms at rest. Vzz is the tensor's principal value of largest size. A coupling is the size of eQVzz/h, for the isotope's tabulated quadrupole moment Q (Stone, IAEA, INDC(NDS)-0833, 2021).", "Spin–orbit coupling is left out, which can move the gradients at and beside Te. In our tests it moved some heavy elements' by next to nothing, and Bi's in Bi₂Se₃ by over half.", "The remaining notes are on the crystal's structure and ground state.", "The gap in r²SCAN+rVV10 is typically 20 to 30% too narrow, by our tests."], "caution": "Some of these results are doubtful; see the notes after them.", "structure": {"cell": {"a": 6.554, "b": 7.991, "c": 6.546}, "sites": [["Te", "4c", 0, 0.1032, 0.25], ["S", "8d", 0.237, 0.0727, 0.5762]], "relaxed_in": "r²SCAN+rVV10", "starting_structure": "a calculated one from the Open Quantum Materials Database"}, "values": {"sites": {"Te": {"Vzz_1e21_V_per_m2": -26.7, "asymmetry": 0.22}, "S": {"Vzz_1e21_V_per_m2": -16.6, "asymmetry": 0.89, "Vzz_axis": "at 89° to its shortest bond (to Te)", "isotope": "33S", "quadrupole_coupling_size_MHz": 27.9, "highest_NQR_line_MHz": 15.7}}}, "ground_state": {"method": "r²SCAN+rVV10", "program": "dft", "energy_above_hull_meV_per_atom": 83, "magnetic_order": "none"}, "notes_on_the_results": {"notes": ["By Löwdin's projections, S's p orbital along the axis of Vzz holds 1.83 electrons, and the two across it 1.36 each on average. These counts move charge from anions to cations, so they compare only between sites with like neighbours, and to about 0.03 electron. In our tests such counts followed large changes of a gradient, but not always those of about 10%.", "Where the asymmetry is near 1, Vzz's sign and axis say little.", "The remaining notes are on the crystal's structure and ground state.", "Another structure of this formula, one built by analogy with a form of TeSe₂, in space group C2, lies 30 meV per atom below the crystal."]}, "run_times": {"this_property": ["r²SCAN+rVV10 single point with electric field gradients (12 atoms, 120 k-points): 15 s on 4 vCPUs (AMD EPYC).", "r²SCAN+rVV10 single point (12 atoms, 120 k-points): 21 s on 4 vCPUs (AMD EPYC).", "Together these used 2.4 vCPU-minutes."]}}